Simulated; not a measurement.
{"formula": "Ti4VIr3", "space_group": "Pmmm", "property": "magnetic ordering temperature, exchange couplings and magnons", "method": {"name": "r²SCAN linear response, with a classical Monte Carlo", "program": "The DFT code and UppASD 6.0.2"}, "notes": ["The spins are turned slightly, with all the electrons free to relax, and the energy is mapped on E = −Σ J e·e over pairs of unit vectors, so a positive J favours parallel spins.", "The model leaves out anisotropy, which can hold a collinear order against a small gain.", "The Curie–Weiss temperature is much rougher than an ordering temperature, and can have the wrong sign where couplings compete.", "A coupling's neighbours are the number of such pairs that an atom of its first site has, on average.", "The values leave out spin–orbit coupling.", "The remaining notes are on the crystal's structure and ground state.", "r²SCAN can give a metal moments that are too large, or that the real one lacks, and can choose the wrong order."], "caution": "Some of these results are doubtful; see the notes after them.", "values": {"curie_temperature_K": null, "mean_field_temperature_K": null, "curie_weiss_temperature_K": 116, "model_keeps_the_order": false, "magnon_bandwidth_meV": null, "mean_spins_with_what_they_induce_μB": {"V": 0.45}, "chief_couplings": [{"pair": "V–V", "distance_Å": 3.08, "neighbours": 2, "J_meV": 17.9}, {"pair": "V–V", "distance_Å": 6.17, "neighbours": 2, "J_meV": -2.2}, {"pair": "V–V", "distance_Å": 7.57, "neighbours": 4, "J_meV": 0.7}, {"pair": "V–V", "distance_Å": 9.24, "neighbours": 2, "J_meV": -2.0}, {"pair": "V–V", "distance_Å": 9.24, "neighbours": 4, "J_meV": -0.4}, {"pair": "V–V", "distance_Å": 10.23, "neighbours": 4, "J_meV": 0.6}, {"pair": "V–V", "distance_Å": 10.23, "neighbours": 8, "J_meV": 0.1}]}, "structure": {"cell": {"a": 3.084, "b": 4.386, "c": 8.708}, "sites": [["Ti", "1a", 0, 0, 0], ["Ti", "1c", 0, 0, 0.5], ["Ti", "2r", 0, 0.5, 0.2425], ["V", "1f", 0.5, 0.5, 0], ["Ir", "1h", 0.5, 0.5, 0.5], ["Ir", "2s", 0.5, 0, 0.2526]], "relaxed_in": "r²SCAN", "starting_structure": "a calculated one from the Alexandria database"}, "ground_state": {"method": "r²SCAN", "program": "dft", "energy_above_hull_meV_per_atom": 42, "magnetic_order": "ferromagnetic", "kind_of_order_is_decided_in_this_method": false}, "notes_on_the_results": {"notes": ["In this calculation it is a metal.", "All of one atom's couplings add up to: V +30.0 meV. The model fades them out between 12 and 24 Å, and each sum is of the faded ones, though the chief couplings are given whole.", "Cooled in UppASD, the model ends in a spiral with a period of about 14 Å, 2.1 meV per spin below this order. That gain is 12.4% of the cooled state's energy. In that state the V–V pairs at 9.24 Å that are parallel in this order have a mean cosine of −0.33, and the V–V pairs at 10.23 Å that are parallel in this order have a mean cosine of −0.10.", "In a classical Monte Carlo (UppASD) the cooled state orders at 48 K, against 132 K in mean field. Since that state isn't the collinear order that was calculated, neither of its temperatures is given as a value. Couplings from small turns may not hold so far from the calculated order, so they suggest only that turning some spins would lower it. Moments this small change their size as they turn, which the model leaves out, so the temperatures may be wrong by a factor of two or more.", "The response is on a k-mesh of 768 points, with a smearing of 0.1 eV.", "A metal's distant couplings converge slowly. In our test on 142 metals of up to 16 atoms, by the force theorem, a k-mesh 1.5 times as fine, with the couplings faded out by 36 Å, changed the mean-field temperature by a median 1%. It changed those stiffnesses and magnon speeds that we would give as values by a median 3%, and one in ten by over 14%, and it reversed the order's stability against small turns in 9 of the metals.", "The remaining notes are on the crystal's structure and ground state.", "Another structure of this formula, one built by analogy with a form of Ti₄MoIr₃, in space group I4/mmm, lies 37 meV per atom below the crystal.", "The magnetic order is undecided, since the lowest states are too close to rank with confidence."]}, "run_times": {"this_property": ["r²SCAN single point (8 atoms, 150 k-points, spin-polarised, light settings): 30 s on 4 vCPUs (Intel Xeon).", "r²SCAN single point with exchange couplings (8 atoms, 768 k-points, spin-polarised): 7.3 min on 8 vCPUs (Intel Xeon).", "UppASD, classical Heisenberg Monte Carlo temperature scan with the model's ground state (1 spin and 250 couplings per cell, supercells of some thousands of spins): 4.9 min on 2 vCPUs (AMD EPYC).", "Together these used 70 vCPU-minutes."]}}